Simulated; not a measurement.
{"formula": "Pb3ZrTi2O9", "space_group": "Cm", "property": "surface energy and band edges", "of": {"face": "(0 0 1)", "terminations": ["half a plane of O, with Ti at 0.96 Å beneath it as cut", "half a plane of O, with Pb at 0.20 Å and Zr at 1.39 Å beneath it as cut"]}, "method": {"name": "r²SCAN on a slab", "program": "dft"}, "notes": ["The cut leaves half of one plane on each side, and a face that ends in a whole plane can have very different values.", "The cut breaks 17.4 Pb–O (2.44 to 2.85 Å), 5.2 Ti–O (1.98 Å) and 5.2 Zr–O (2.09 to 2.44 Å) bonds per nm², besides 3.5 Pb–O (2.95 Å) contacts, for the two new faces together.", "The slab's two sides differ, so its energy and stress are their means, and any pair of numbers is in the order of the terminations.", "The slab is bare and stoichiometric. A learned potential (PET-OMat) chose its cut.", "The values leave out spin–orbit coupling.", "The remaining notes are on the crystal's structure and ground state.", "The gap in r²SCAN is typically 20 to 30% too narrow, by our tests."], "caution": "Some of these results are doubtful; see the notes after them.", "structure": {"cell": {"a": 10.277, "b": 5.603, "c": 7.035, "beta": 85.87}, "sites": [["Pb", "2a", 0, 0, 0], ["Pb", "2a", 0.3346, 0, 0.3257], ["Pb", "2a", 0.6577, 0, 0.6918], ["Zr", "2a", 0.976, 0, 0.4957], ["Ti", "2a", 0.3055, 0, 0.8242], ["Ti", "2a", 0.6511, 0, 0.1651], ["O", "2a", 0.1192, 0, 0.6615], ["O", "2a", 0.4409, 0, -0.0332], ["O", "2a", 0.7878, 0, 0.3039], ["O", "4b", 0.0345, 0.2623, 0.297], ["O", "4b", 0.1962, 0.2527, -0.0254], ["O", "4b", 0.358, 0.2449, 0.6414]], "relaxed_in": "r²SCAN", "starting_structure": "a calculated one from the Materials Project", "slab": {"atoms": 90, "thickness_A": 21.0, "surface_cell": {"a": 5.85, "b": 9.85, "gamma": 92.8}}}, "values": {"mean_surface_energy_J_per_m2": null, "ionisation_energy_eV": null, "electron_affinity_eV": null}, "ground_state": {"method": "r²SCAN", "program": "dft", "energy_above_hull_meV_per_atom": 20, "magnetic_order": "none"}, "notes_on_the_results": {"notes": ["As cut, the slab has an electric field inside, from a polar cut or from charge that passes between its sides, and it wasn't relaxed. Another termination of this face needn't have one. Such a field tilts a slab's levels, and makes its energy depend on its thickness. So its figures are unreliable, and none is given as a value."], "on_the_method": {"known_error": "None applies, since it gives no value."}}, "run_times": {"this_property": ["The learned potential PET-OMat, first guess at the structure, which DFT may not use (15 atoms): 10 s on 4 vCPUs (Intel Xeon).", "The learned potential PET-OMat, screening and relaxations of candidate slabs, 6 runs (at most 128 atoms): from 49 s (1 face) to 21 min (13 faces) on 16 vCPUs, summing to 37 min.", "r²SCAN single point, 25 runs: from 14 s (30 atoms, 36 k-points) to 13 min (150 atoms, 35 k-points, cell with vacuum) on 16 vCPUs, summing to 68 min.", "r²SCAN single point, 4 runs (15 atoms): from 19 s (72 k-points) to 25 s (84 k-points) on 4 vCPUs (AMD EPYC), summing to 84 s.", "r²SCAN single point (180 atoms, 30 k-points, cell with vacuum): 11 min on 32 vCPUs (Intel Xeon).", "r²SCAN single point with band energies, 2 runs (15 atoms, bands at 1 k-point): 11 s (36 k-points) and 15 s (48 k-points) on 4 vCPUs (AMD EPYC).", "HSE06 single point with band energies (15 atoms, 48 k-points, bands at 4 k-points): 28 s on 16 vCPUs (AMD EPYC).", "Together these used 35 vCPU-hours.", "These runs were for 9 cuts of its faces together."]}}